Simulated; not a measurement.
{"formula": "Y10Ga3Te3", "space_group": "P-62m", "property": "optical response and colour of a metal", "method": {"name": "r²SCAN", "program": "dft", "known_error": "In our tests on 21 metals, its reflectance near 633 nm missed the measured one by 4 percentage points in the median, but by 19 to 28 in copper, TiN and AuAl₂, and in an earlier test by 38 in VN."}, "notes": ["The spectrum is that of independent particles, without local fields or spin–orbit coupling. The free electrons' damping isn't calculated, but taken as 0.1 eV. The transitions between bands are smeared by 0.1 eV, and their lifetimes, which would smooth peaks and dips, are left out.", "A reflectance is a flat surface's at normal incidence, and the colour is that of its mirror reflection in daylight. They and ε are means over polarisations. The film is free-standing and has that mean ε, and the sunlight is AM1.5G. The sphere is far smaller than the wavelength, and a value for a range is a mean over photon energy.", "The lowest plasmon is taken as the first energy at which ε₁ rises through zero with an ε₂ under 2, or under 5 if that zero is sharp. The strongest peak of energy loss can lie far higher. Over 8 eV ε₁ often grazes zero, so the plasmon can be many eV wide, and another zero could have counted. Its energy hasn't been tested against measurement."], "structure": {"cell": {"a": 8.789, "c": 6.399}, "sites": [["Y", "3f", 0.2419, 0, 0], ["Y", "3g", 0.7562, 0, 0.5], ["Y", "4h", "1/3", "2/3", 0.2419], ["Ga", "3f", 0.6101, 0, 0], ["Te", "3g", 0.3919, 0, 0.5]], "relaxed_in": "r²SCAN", "starting_structure": "a calculated one from the Alexandria database"}, "values": {"unscreened_plasma_energy_of_free_electrons_eV": 1.65, "least_unscreened_plasma_energy_over_polarisations_eV": 1.55, "polarisation_of_plasmon_and_onset": "along c", "lowest_plasmon_eV": 13.33, "interband_onset_eV": null, "reflectance_percent": {"450 nm": 41, "550 nm": 49, "633 nm": 46, "650 nm": 46}, "permittivity_at_633_nm": {"ε1": 3.0, "ε2": 15}, "interband_ε2": {"0.5 eV": 57, "0.75 eV": 36, "1 eV": 24, "1.25 eV": 20, "1.5 eV": 22, "2 eV": 16, "3 eV": 10, "5 eV": 7.9}, "colour_CIELAB": {"L*": 75, "a*": -4, "b*": 6, "C*": 8}, "sunlight_absorbed_by_an_opaque_piece_percent": 49, "daylight_through_a_10_nm_film_percent": 30, "width_of_hyperbolic_range_eV": 0.0, "absorption_of_a_small_sphere_in_water_um2_per_um3": {"400 to 700 nm": 19, "700 to 1350 nm": 6.2}, "mean_interband_ε2_from_800_to_2500_nm": 30}, "ground_state": {"method": "r²SCAN", "program": "dft", "energy_above_hull_meV_per_atom": 36, "magnetic_order": "none"}, "notes_on_the_results": {"notes": ["The free electrons' plasma energy is 1.65 eV (1.6 across c and 1.8 along c). The plasmon is given for light polarised along c, where the crystal conducts best. That polarisation's ε₁ first rises through zero at 0.27 eV, but with an ε₂ of 36 that is too damped to count as a plasmon. The lowest zero that is sharp, or has little loss, is the plasmon at 13.33 eV.", "For light polarised along c, the ε₂ of the transitions between bands is already over 1 at 0.3 eV, the lowest energy that is looked at, so no onset is given. A clear window, in which it stays under 1 just above the plasmon, is looked for only where the plasmon lies under 5 eV.", "At 633 nm, depending on the polarisation, it reflects 47% across c and 45% along c, a contrast of 2 points.", "The absorption of a small sphere of it in water has no strong, clear peak between 0.5 and 5 eV, but rises to 53 μm² per μm³ by 5 eV. The sphere's plasmon needs ε₁ near −3.5 and a small ε₂.", "From 2.68 eV to 3.84 eV, ε₁ is negative for one polarisation and positive for another, and that is the widest of several such stretches. But to count as hyperbolic it has to be larger in size than ε₂ in both, and no such range is 0.05 eV wide. Within that stretch it comes nearest at 3.60 eV, where ε is 1.6 + 7.5i across c and −1.6 + 6.5i along c."]}, "run_times": {"this_property": ["r²SCAN single point with independent-particle optics (16 atoms, 175 k-points, 267 bands, k·p interpolation between the k-points): 3.3 min on 4 vCPUs (AMD EPYC)."]}}